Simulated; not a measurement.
{"formula": "C7H5Br2O2Re", "space_group": "P2_1/m", "property": "band gap", "method": {"name": "HSE06, without phonons or spin–orbit coupling, but for the values that name the coupling", "program": "dft", "known_error": ""}, "notes": ["HSE06's band edges were sought on its k-mesh, at points where the ground state's bands lie at or near their edges, and where its own levels pointed to a narrower gap. So a place that symmetry doesn't fix is usually taken from those bands, and is only rough.", "The change that spin–orbit coupling makes to the gap is from HSE06 made self-consistent with it.", "Coordinates of k are in the reciprocal axes of the conventional cell."], "values": {"band_gap_eV": 2.59, "gap_type": "indirect", "valence_top_at": "zone-boundary point k = (0, 0, 0.5)", "conduction_bottom_at": "zone-boundary point k = (0.5, 0, 0)", "least_direct_gap_eV": 2.87, "least_direct_gap_at": "near k = (0.04, 0, 0.25)", "band_gap_with_spin_orbit_eV": 2.57, "least_direct_gap_with_spin_orbit_eV": 2.84}, "structure": {"cell": {"a": 6.211, "b": 12.187, "c": 6.371, "beta": 108.69}, "sites": [["Re", "2e", 0.0079, 0.25, 0.4667], ["H", "2e", 0.8354, 0.25, 0.8393], ["H", "4f", 0.261, 0.571, 0.4243], ["H", "4f", 0.4238, 0.6398, 0.8479], ["C", "2e", 0.77, 0.25, 0.6605], ["C", "4f", 0.2209, 0.1498, 0.6548], ["C", "4f", 0.2811, 0.6553, 0.4798], ["C", "4f", 0.3733, 0.6923, 0.7041], ["O", "4f", 0.3497, 0.0898, 0.7682], ["Br", "4f", 0.0833, 0.1113, 0.188]], "relaxed_in": "r²SCAN+rVV10", "starting_structure": "a measured one from the Crystallography Open Database"}, "ground_state": {"method": "r²SCAN+rVV10", "program": "dft", "energy_above_hull_meV_per_atom": 222, "band_gap_eV": 1.82, "band_gap_with_spin_orbit_eV": 1.8, "magnetic_order": "none"}, "notes_on_the_results": {"notes": ["The remaining notes are on the crystal's structure and ground state.", "Its volume ends 6% smaller than in the measured structure from which it began. The calculation leaves out thermal and zero-point expansion."]}, "run_times": {"this_property": ["HSE06 single point with band energies, 2 runs (34 atoms): 16 s (12 k-points, bands at 2 k-points) and 20 s (18 k-points, bands at 7 k-points) on 16 vCPUs (AMD EPYC).", "HSE06+SOC single point with band energies (34 atoms, 12 k-points, bands at 2 k-points): 55 s on 32 vCPUs (AMD EPYC).", "Together these used 39 vCPU-minutes."]}}